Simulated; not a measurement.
{"formula": "LiCaSb", "space_group": "Pnma", "property": "Seebeck coefficient against doping and temperature", "of": {"carriers": "electrons"}, "method": {"name": "Boltzmann equation at a constant relaxation time, on r²SCAN's bands with spin–orbit coupling", "program": "The DFT code and BoltzTraP2 26.3.1", "known_error": "In our tests on 18 doped crystals with gaps under 1 eV in r²SCAN, it missed 76 measured coefficients by 24 μV/K in the median, and nine in ten by under 100. Our checks add no k-points between the lines that a note describes, so a value can occasionally be off by several times what they show, above all where many bands cross near an edge, as in a supercell."}, "notes": ["Each mass is that of one parabolic band with as many electrons and the same conductivity or Seebeck coefficient. Those are of the electrons alone, and count the undoped crystal's own among them.", "The values without an axis are for grains of all orientations side by side.", "While one sign of carrier conducts, the coefficient depends on how the relaxation time changes with energy, and not on its length. The second set of values has scattering in proportion to the density of states, which in doped crystals missed measurements by more, nearly always falling short, and sometimes had the wrong sign.", "The highest power factor is sought among the dopings of 10¹⁷ to 10²¹ per cm³ that give the coefficient the carriers' own sign, and leave the Fermi level within 0.5 eV of the gap.", "Doping only moves the Fermi level in the static crystal's bands, which is crude at 10²¹ per cm³. Phonon drag and polarons are left out, and whether the crystal can be so doped or so heated isn't calculated.", "The remaining notes are on the crystal's structure and ground state.", "With spin–orbit coupling a gap in r²SCAN is usually too narrow, so it needn't be nearer the real one than the gap without."], "caution": "Some of these results are doubtful; see the notes after them.", "structure": {"cell": {"a": 7.657, "b": 4.626, "c": 8.321}, "sites": [["Li", "4c", 0.1507, 0.25, 0.0721], ["Ca", "4c", 0.0106, 0.25, 0.7023], ["Sb", "4c", 0.2685, 0.25, 0.4002]], "relaxed_in": "r²SCAN", "starting_structure": "a calculated one from the Materials Project"}, "values": {"net_doping_per_cm3": [1e+18, 1e+19, 1e+20, 1e+21], "seebeck_coefficient_microvolt_per_K": {"300 K": [-531, -336, -160, -46], "600 K": [-632, -435, -244, -89], "900 K": [-522, -488, -296, -122]}, "seebeck_coefficient_with_scattering_by_density_of_states_microvolt_per_K": {"300 K": [-442, -252, -107, -20], "600 K": [-560, -365, -182, -44], "900 K": [3, -410, -232, -68]}, "seebeck_coefficient_by_axis_microvolt_per_K": {"a": {"300 K": [null, null, -163, -47], "600 K": [-636, -439, -247, -92], "900 K": [-307, -488, -299, -126]}, "b": {"300 K": [-516, -322, -152, -47], "600 K": [-625, -428, -239, -91], "900 K": [-595, -487, -294, -124]}, "c": {"300 K": [null, null, null, -45], "600 K": [-643, -445, -250, -86], "900 K": [-541, -491, -297, -117]}}, "conductivity_over_relaxation_time_1e18_per_ohm_m_s": {"300 K": [0.056, 0.55, 5.3, 44], "600 K": [0.05, 0.5, 4.9, 42], "900 K": [0.056, 0.45, 4.5, 39]}, "conductivity_over_relaxation_time_by_axis_1e18_per_ohm_m_s": {"a": {"300 K": [null, null, 2.5, 21], "600 K": [0.024, 0.24, 2.3, 20], "900 K": [0.033, 0.22, 2.2, 19]}, "b": {"300 K": [0.097, 0.95, 8.4, 66], "600 K": [0.08, 0.79, 7.6, 64], "900 K": [0.082, 0.71, 6.9, 60]}, "c": {"300 K": [null, null, null, 44], "600 K": [0.047, 0.47, 4.7, 41], "900 K": [0.053, 0.44, 4.3, 38]}}, "undoped_seebeck_coefficient_microvolt_per_K": {"600 K": 132, "900 K": 68}, "undoped_seebeck_coefficient_with_scattering_by_density_of_states_microvolt_per_K": {"600 K": 657, "900 K": 434}, "undoped_seebeck_coefficient_by_axis_microvolt_per_K": {"a": {"600 K": 542, "900 K": 348}, "b": {"600 K": -261, "900 K": -174}, "c": {"600 K": null, "900 K": null}}, "undoped_conductivity_over_relaxation_time_1e18_per_ohm_m_s": {"600 K": 0.0011, "900 K": 0.036}, "undoped_conductivity_over_relaxation_time_by_axis_1e18_per_ohm_m_s": {"a": {"600 K": 0.0013, "900 K": 0.038}, "b": {"600 K": 0.0012, "900 K": 0.039}, "c": {"600 K": 0.00095, "900 K": 0.032}}, "undoped_carriers_of_each_sign_per_cm3": {"600 K": 8800000000000000.0, "900 K": 3.1e+17}, "fermi_level_above_the_conduction_band_bottom_eV": {"300 K": [-0.09, -0.02, 0.05, 0.23], "600 K": [-0.24, -0.12, 0.01, 0.22], "900 K": [-0.41, -0.24, -0.05, 0.2]}, "conductivity_mass_in_electron_masses": {"300 K": [0.51, 0.51, 0.54, 0.65], "600 K": [0.56, 0.57, 0.58, 0.67], "900 K": [0.62, 0.62, 0.63, 0.72]}, "seebeck_mass_in_electron_masses": {"300 K": [1.3, 1.4, 1.5, 1.6], "600 K": [1.5, 1.5, 1.5, 1.6], "900 K": [1.5, 1.5, 1.5, 1.5]}, "highest_power_factor_over_relaxation_time_1e10_W_per_m_K2_s": {"300 K": 14, "600 K": 37, "900 K": 61}, "doping_at_that_power_factor_per_cm3": {"300 K": 2e+20, "600 K": 4e+20, "900 K": 6e+20}, "seebeck_coefficient_at_that_power_factor_microvolt_per_K": {"300 K": -130, "600 K": -140, "900 K": -153}, "gap_of_these_bands_eV": 0.87}, "ground_state": {"method": "r²SCAN", "program": "dft", "energy_above_hull_meV_per_atom": 0, "magnetic_order": "none"}, "notes_on_the_results": {"notes": ["The undoped crystal's own electrons and holes change the coefficient by 10 μV/K or more up to 10¹⁸ per cm³ at 900 K, and the second set's often at heavier doping and lower temperature too. Those values hang on the gap, and on giving electrons and holes the same relaxation time. r²SCAN usually makes a gap too narrow. HSE06 gives these bands a gap of 1.06 eV.", "The bands have a gap of 0.87 eV, against a gap of 1.01 eV without spin–orbit coupling.", "Within 0.3 eV of their bottom, the conduction bands have minima at Γ (one valley) and at the zone-boundary point k = (0, 0.5, 0.5) (one valley, shared by 2 bands, 0.02 eV higher). Here k is in the reciprocal axes of the conventional cell. Valleys with a barrier of under 15 meV between them count as one. Where two bands cross, the interpolation can make the crossing look like a valley.", "The sums count the calculated bands' states within 1.2 eV of the band edges, with BoltzTraP2's limit on the Fermi function's argument (fd._FD_XMAX) set to 60. For the second set, our script finds the mean squared velocity at each energy in bins of 0.005 meV, on up to eight randomly shifted k-meshes.", "BoltzTraP2 interpolated the bands from 825 k-points that symmetry leaves distinct, and misses further points near the edges by about 2 meV. The crystal's lattice planes lie up to 8.3 Å apart, so each k-point near a band edge was put on a line of 12 across the zone, at right angles to those planes. As a check, the sums were repeated with lines of half as many, and with a Fourier series that is smoother from one line to the next, each time with other random shifts. That changes the given tables of Seebeck coefficients and conductivities by 4% or less, with a coefficient's size taken as at least 86 μV/K and at most 500. Any that it changes by over 5%, or doesn't give, is null, as is an axis's coefficient wherever its conductivity is. So is any mass or power factor that rests on one, or itself changes by over 10%, or whose best doping isn't settled.", "The undoped values hang on the gap, and the coefficient above all on the assumption that electrons and holes have the same relaxation time. At 600 K they hold only for a perfect crystal, since a real one's defects can outnumber so few carriers. At 300 K so few carriers cross the gap that they aren't given.", "The remaining notes are on the crystal's structure and ground state.", "Without spin–orbit coupling, a narrow gap in r²SCAN of a compound of Sb, Te, Hg or Tl can be too wide as well as too narrow."]}, "run_times": {"this_property": ["r²SCAN+SOC single point with band energies, 4 runs (12 atoms, 45 k-points): from 14 s (bands at 26 k-points) to 79 s (bands at 171 k-points) on 16 vCPUs, summing to 2.4 min.", "r²SCAN+SOC single point with band energies, 3 runs (12 atoms, 45 k-points): from 90 s to 10 min (both of those: bands at 172 k-points) on 16 vCPUs (Intel Xeon), summing to 14 min.", "BoltzTraP2, band interpolation and Boltzmann transport, 3 runs (12 atoms, 10 bands): from 15 s (825 irreducible k-points) to 29 s (664 irreducible k-points) on 4 vCPUs, summing to 70 s.", "BoltzTraP2, band interpolation and search for valleys (12 atoms, 10 bands, 316 irreducible k-points): 6 s on 4 vCPUs (AMD EPYC).", "Together these used 4.4 vCPU-hours."]}}